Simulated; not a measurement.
{"formula": "Cs2ZnHfS4", "space_group": "Fddd", "property": "Bader charges", "method": {"name": "r²SCAN+rVV10, with Bader's analysis of the density", "program": "our DFT code", "known_error": "In our tests on over 100 crystals, our DFT code's and VASP's mean charges of an element differed by 0.01 e in the median, and by about 0.3 e at most, in perchlorates, where our DFT code's match a calculation with all the electrons."}, "notes": ["A Bader charge is not an oxidation state: in a salt it's usually smaller, and in an alloy it also counts how the atoms share the space.", "Our own script averages the atoms' charges, and gives any maximum of the density on a bond between two like atoms of a non-metal or metalloid to those atoms.", "The values leave out spin–orbit coupling.", "The remaining notes are on the crystal's structure and ground state.", "The gap in r²SCAN+rVV10 is typically 20 to 30% too narrow, by our tests."], "structure": {"origin_choice": 2, "cell": {"a": 5.866, "b": 13.95, "c": 24.883}, "sites": [["Cs", "16g", 0.125, 0.125, 0.4478], ["Zn", "8a", 0.125, 0.125, 0.125], ["Hf", "8b", 0.125, 0.125, 0.625], ["S", "32h", 0.123, 0.2798, 0.3227]], "relaxed_in": "r²SCAN+rVV10", "starting_structure": "a calculated one from the Alexandria database"}, "values": {"mean_charges_e": {"Cs": 0.83, "Zn": 0.85, "Hf": 2.04, "S": -1.14}, "mean_basin_volumes_Å3": {"Cs": 39.6, "Zn": 13.4, "Hf": 14.4, "S": 36.6}}, "ground_state": {"method": "r²SCAN+rVV10", "program": "our DFT code", "energy_above_hull_meV_per_atom": 60, "magnetic_order": "none"}, "run_times": {"this_property": ["Our DFT code, r²SCAN+rVV10 single point with Bader charges (16 atoms, 80 k-points): 22 s on 16 vCPUs (Intel Xeon)."]}}